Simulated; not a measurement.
{"material": "amorphous SiO₂/largely crystalline HfO₂ with an oxide layer of 75% V and 25% Ti", "family": "dipole layers between amorphous silica and largely crystalline hafnia", "design": {"dopant": "V", "codopant": "Ti", "share": 25}, "added_cations_1e14_per_cm2": {"Ti": 1.81, "V": 5.44}, "method": "Learned potentials made this structure. NEP89 quenched the two films, and PET-MAD relaxed them, and then, with every mass set to 25 u, melted the middle of the stack at 5000 K, held it at 3200 K for 4.5 ps, cooled it to 1400 K in 9 ps and then to 100 K, and relaxed it. r²SCAN at 500 eV (PAW, Γ point, dipole correction) then relaxed it for up to 12 steps, towards 0.12 eV/Å. Atoms tagged 0 stayed where the potentials put them, and those tagged 2 moved as one body. The undoped stacks' and crystalline oxides' values were calculated beforehand in the DFT code, with the same PAW files. A threshold shift is the vacuum step of a blank, which is the same stack with a layer of HfO₂, less this stack's.", "check_against_measurements": "This method missed its check: for six elements, differences between mean shifts were 0.32 V off, where 0.25 was allowed and predicting no change gives 0.44. That supports a large change's direction, and not its size. The other quantities are unchecked. Measured with Ti alone, in other stacks: about +0.25 V for 1 nm of its oxide (Maeng et al., Applied Physics Letters 96, 082905, 2010). No measured shift was compared for V.", "limits": "There is no silicon channel, gate metal or fixed charge, and the layer was put at the interface by hand. The potentials have no explicit long-range electrostatics. PET-MAD's energies favour large dipoles more than r²SCAN's do, so it probably exaggerates differences between layers. The slab's free faces can set its gap. The melt's height is fixed by an assumed volume for each oxide, which the added thickness mostly repeats.", "note": "This is one small glass. Its step scatters from glass to glass by 0.6 to 1.2 V, depending on the layer, so only the mean of many is a prediction. A state's shares are as the DFT code divides it among the atoms, and another division would give other shares.", "zero_of_the_shifts": "The blank only adds HfO₂ to HfO₂, which should shift nothing, yet its vacuum step lies 0.26 ± 0.05 V from that of the stack with no layer, for an unknown cause. So the zero of these shifts is unsure by about that much, and those from the blank were mostly more negative than the measured ones. This layer's mean shift is negative from the blank and positive from the stack with no layer, so the calculation doesn't show which way it moves a threshold.", "threshold_shift_of_all_cells_V": {"mean": -0.222, "standard_error": 0.061, "cells": 125, "mean_from_the_stack_with_no_layer": 0.061}, "r2SCAN": {"vacuum_step_hafnia_less_silica_eV": -1.575, "slab_gap_eV": 2.342, "highest_filled_state_shares": {"O": 0.95, "Si": 0.0, "Hf": 0.05, "V": 0.0, "Ti": 0.0}, "lowest_empty_state_shares": {"O": 0.25, "Si": 0.0, "Hf": 0.02, "V": 0.71, "Ti": 0.02}, "threshold_shift_V": -0.033, "largest_force_left_eV_per_angstrom": 0.057, "dopants": {"Ti": {"effective_coordination_number": 5.06, "oxygen_bond_angstrom": 1.92, "share_of_its_oxygens_on_Si": 0.0, "share_of_its_oxygens_on_Hf": 0.9}, "V": {"effective_coordination_number": 3.82, "oxygen_bond_angstrom": 1.717, "share_of_its_oxygens_on_Si": 0.09, "share_of_its_oxygens_on_Hf": 0.65}}, "Si_O_Si_bridges": 47, "oxygens_on_one_Si": 2, "O_O_bonds": 0}, "structure_from_the_learned_potentials": {"cell_angstrom": [10.5, 10.5, 30.0], "elements": "O O O Si O Si O Si O O O Si Si O Si O Si O O Si O O O Si Si O O O Si Si O Si O Si O Si O Si O Si O O Si O Si O O O O Si O O O O O O O O O O Si O Si O Si O O O O O Si O Hf Hf O Hf O O O O O O Hf O Hf Hf O Hf O Hf O O O O O Hf Hf Hf O O Hf O Hf O O O O Hf Hf O O O Hf O O O Hf O O Hf O O O Hf O O O O O O Hf O Hf O O O Hf O O Hf O O Hf O O V O O O V O O Ti O O O O O Ti V V O V O O O O O O O V", "tags": "111010011010001111101001000000111001010101100100101101010011110010001110222112122122121111221112111212121121212122121122212221212111212212121221111111111111111111111111111", "positions_angstrom": [[2.556, 5.774, 10.054], [3.83, 1.718, 12.049], [4.54, 0.254, 9.973], [3.048, 6.274, 8.618], [5.557, 5.458, 9.527], [3.704, 4.766, 6.153], [3.866, 1.414, 7.663], [4.394, 0.232, 11.609], [0.57, 9.303, 12.419], [5.513, 8.206, 5.538], [6.705, 5.517, 11.852], [8.765, 9.824, 6.471], [5.03, 0.634, 8.48], [2.208, 0.648, 5.714], [1.962, 8.829, 11.716], [5.856, 10.321, 12.212], [5.602, 7.029, 9.132], [8.319, 9.134, 12.304], [8.544, 1.684, 9.992], [8.962, 6.721, 6.662], [4.392, 6.732, 11.777], [8.94, 5.704, 7.942], [10.147, 10.12, 5.626], [2.982, 6.02, 11.589], [7.987, 1.631, 8.458], [7.657, 6.452, 5.692], [0.04, 3.918, 9.099], [5.44, 9.821, 7.589], [5.764, 9.775, 5.982], [8.961, 4.293, 8.738], [3.318, 9.627, 12.159], [6.87, 9.337, 13.039], [0.918, 1.293, 9.347], [3.611, 1.467, 6.063], [2.461, 5.691, 5.55], [5.969, 6.951, 11.806], [8.666, 0.412, 7.661], [9.15, 2.142, 11.43], [1.766, 6.825, 7.797], [0.802, 10.164, 9.302], [6.324, 6.992, 7.736], [7.883, 4.328, 9.947], [3.702, 3.185, 11.333], [6.371, 1.542, 8.53], [6.106, 6.777, 6.13], [9.439, 0.835, 12.307], [8.414, 3.063, 7.808], [5.112, 5.533, 5.727], [1.873, 9.251, 10.132], [1.471, 6.856, 6.188], [6.309, 7.758, 10.392], [9.91, 9.777, 10.128], [4.819, 0.511, 5.386], [3.167, 4.497, 12.207], [8.879, 8.308, 7.067], [5.286, 3.408, 10.886], [3.632, 4.993, 7.774], [3.628, 3.132, 5.74], [1.995, 7.224, 12.088], [0.108, 2.853, 11.337], [9.678, 9.836, 11.766], [6.302, 7.826, 13.072], [1.202, 9.896, 6.133], [1.726, 8.403, 5.653], [6.401, 4.562, 10.571], [1.096, 9.805, 7.737], [4.09, 7.516, 8.816], [7.354, 10.024, 5.654], [8.093, 3.074, 12.219], [2.541, 3.077, 10.172], [0.948, 2.814, 9.947], [10.402, 6.494, 5.92], [4.13, 9.419, 24.18], [9.387, 9.414, 24.192], [5.277, 0.666, 24.614], [3.069, 9.353, 20.4], [10.052, 5.504, 19.94], [0.351, 2.414, 22.795], [1.88, 4.169, 21.022], [5.603, 5.918, 22.795], [5.273, 4.169, 24.609], [1.71, 7.605, 20.978], [4.126, 5.915, 24.179], [8.133, 2.414, 22.609], [5.662, 0.633, 19.051], [1.468, 0.666, 23.077], [4.348, 2.228, 18.562], [0.547, 7.323, 19.312], [8.96, 4.301, 17.69], [8.22, 6.023, 20.513], [0.354, 9.416, 22.796], [8.128, 5.918, 22.608], [1.606, 0.6, 20.752], [6.924, 7.63, 20.915], [4.399, 4.132, 20.582], [1.463, 7.665, 23.073], [8.444, 2.36, 16.948], [3.232, 2.544, 20.514], [4.278, 7.676, 20.547], [2.837, 0.671, 24.552], [2.608, 9.305, 16.95], [0.03, 7.66, 24.607], [3.283, 5.746, 20.562], [5.273, 7.666, 24.61], [9.997, 2.931, 20.026], [6.863, 0.736, 20.946], [8.091, 0.666, 24.57], [5.746, 7.759, 19.031], [4.128, 2.415, 24.182], [10.297, 2.164, 17.732], [2.876, 5.912, 22.59], [7.4, 1.87, 18.706], [1.464, 4.164, 23.074], [2.882, 9.427, 22.592], [4.431, 5.288, 16.134], [5.608, 9.419, 22.8], [8.122, 2.4, 20.528], [8.842, 8.183, 17.18], [2.833, 4.167, 24.548], [9.385, 2.412, 24.191], [0.348, 5.913, 22.791], [6.922, 9.46, 19.094], [8.088, 7.666, 24.565], [6.718, 4.166, 23.091], [0.03, 4.163, 24.609], [2.41, 0.764, 17.046], [2.88, 2.414, 22.591], [7.319, 4.227, 20.896], [2.834, 7.668, 24.542], [9.43, 0.731, 20.796], [8.35, 9.551, 20.484], [8.751, 0.385, 16.365], [9.382, 5.912, 24.19], [4.308, 9.416, 18.625], [8.087, 4.165, 24.565], [8.137, 9.424, 22.609], [0.401, 4.178, 18.573], [0.034, 0.663, 24.612], [9.435, 7.877, 20.372], [6.722, 0.667, 23.094], [4.399, 6.115, 18.564], [5.607, 2.416, 22.801], [6.718, 7.667, 23.092], [10.467, 6.265, 17.541], [4.035, 2.668, 15.745], [9.663, 9.623, 17.039], [5.886, 0.357, 16.967], [6.49, 3.388, 16.686], [7.413, 6.406, 18.634], [5.747, 9.486, 15.989], [6.875, 9.636, 14.634], [1.829, 8.864, 18.802], [3.01, 2.385, 17.339], [8.164, 6.005, 15.784], [2.634, 7.155, 16.686], [1.836, 2.555, 19.011], [6.702, 1.604, 14.069], [4.203, 0.625, 20.559], [0.272, 1.242, 19.52], [3.202, 5.75, 17.333], [5.276, 3.837, 15.666], [4.09, 9.39, 15.554], [8.682, 6.097, 17.259], [5.972, 8.114, 16.946], [8.647, 3.064, 15.048], [6.026, 4.125, 14.132], [1.972, 5.78, 18.977], [2.195, 4.206, 17.114], [9.906, 10.074, 18.752], [0.689, 9.304, 16.296], [7.418, 2.991, 13.854]]}, "structure_after_r2SCAN": {"cell_angstrom": [10.5, 10.5, 30.0], "elements": "O O O Si O Si O Si O O O Si Si O Si O Si O O Si O O O Si Si O O O Si Si O Si O Si O Si O Si O Si O O Si O Si O O O O Si O O O O O O O O O O Si O Si O Si O O O O O Si O Hf Hf O Hf O O O O O O Hf O Hf Hf O Hf O Hf O O O O O Hf Hf Hf O O Hf O Hf O O O O Hf Hf O O O Hf O O O Hf O O Hf O O O Hf O O O O O O Hf O Hf O O O Hf O O Hf O O Hf O O V O O O V O O Ti O O O O O Ti V V O V O O O O O O O V", "tags": "111010011010001111101001000000111001010101100100101101010011110010001110222112122122121111221112111212121121212122121122212221212111212212121221111111111111111111111111111", "positions_angstrom": [[2.588, 5.794, 10.072], [3.818, 1.757, 12.052], [4.549, 0.274, 9.982], [3.048, 6.274, 8.618], [5.569, 5.49, 9.538], [3.704, 4.766, 6.153], [3.866, 1.414, 7.663], [4.398, 0.281, 11.617], [0.572, 9.326, 12.402], [5.513, 8.206, 5.538], [6.768, 5.624, 11.827], [8.765, 9.824, 6.471], [5.03, 0.634, 8.48], [2.208, 0.648, 5.714], [1.975, 8.859, 11.712], [5.863, 10.443, 12.26], [5.605, 7.055, 9.134], [8.305, 9.152, 12.229], [8.527, 1.702, 10.007], [8.962, 6.721, 6.662], [4.419, 6.734, 11.836], [8.94, 5.704, 7.942], [10.147, 10.12, 5.626], [3.001, 6.048, 11.61], [7.987, 1.631, 8.458], [7.657, 6.452, 5.692], [0.04, 3.918, 9.099], [5.44, 9.821, 7.589], [5.764, 9.775, 5.982], [8.961, 4.293, 8.738], [3.327, 9.664, 12.163], [6.909, 9.448, 13.04], [0.935, 1.303, 9.35], [3.611, 1.467, 6.063], [2.461, 5.691, 5.55], [5.983, 7.039, 11.834], [8.666, 0.412, 7.661], [9.143, 2.158, 11.444], [1.766, 6.825, 7.797], [0.816, 10.175, 9.296], [6.324, 6.992, 7.736], [7.888, 4.329, 9.957], [3.7, 3.229, 11.349], [6.371, 1.542, 8.53], [6.106, 6.777, 6.13], [9.436, 0.841, 12.305], [8.414, 3.063, 7.808], [5.112, 5.533, 5.727], [1.888, 9.27, 10.128], [1.471, 6.856, 6.188], [6.272, 7.823, 10.397], [9.92, 9.793, 10.106], [4.819, 0.511, 5.386], [3.15, 4.525, 12.231], [8.879, 8.308, 7.067], [5.292, 3.486, 10.951], [3.632, 4.993, 7.774], [3.628, 3.132, 5.74], [2.016, 7.26, 12.086], [0.109, 2.851, 11.336], [9.681, 9.85, 11.736], [6.283, 7.954, 13.099], [1.202, 9.896, 6.133], [1.726, 8.403, 5.653], [6.419, 4.62, 10.591], [1.096, 9.805, 7.737], [4.09, 7.516, 8.816], [7.354, 10.024, 5.654], [8.136, 3.103, 12.29], [2.542, 3.105, 10.185], [0.953, 2.824, 9.949], [10.402, 6.494, 5.92], [4.534, 10.193, 24.3], [9.791, 10.188, 24.312], [5.681, 1.44, 24.734], [3.482, 10.126, 20.518], [10.453, 6.287, 20.06], [0.755, 3.188, 22.916], [2.251, 4.943, 21.11], [6.006, 6.692, 22.915], [5.677, 4.943, 24.73], [2.115, 8.39, 21.104], [4.53, 6.69, 24.3], [8.537, 3.188, 22.729], [6.063, 1.363, 19.128], [1.872, 1.44, 23.198], [4.756, 2.987, 18.69], [0.95, 8.126, 19.456], [9.456, 5.059, 17.782], [8.624, 6.798, 20.635], [0.758, 10.19, 22.917], [8.532, 6.692, 22.729], [2.014, 1.382, 20.875], [7.326, 8.398, 21.032], [4.782, 4.883, 20.738], [1.867, 8.439, 23.194], [8.842, 3.151, 17.075], [3.635, 3.284, 20.642], [4.676, 8.428, 20.67], [3.241, 1.445, 24.673], [2.92, 10.06, 17.037], [0.434, 8.434, 24.728], [3.68, 6.505, 20.683], [5.676, 8.44, 24.731], [10.391, 3.695, 20.157], [7.27, 1.494, 21.054], [8.495, 1.44, 24.691], [6.13, 8.508, 19.151], [4.531, 3.19, 24.302], [10.694, 2.847, 17.886], [3.28, 6.686, 22.711], [7.798, 2.625, 18.808], [1.868, 4.938, 23.195], [3.286, 10.201, 22.712], [4.829, 6.062, 16.207], [6.012, 10.193, 22.921], [8.51, 3.161, 20.642], [9.114, 8.968, 17.221], [3.237, 4.941, 24.668], [9.789, 3.186, 24.312], [0.752, 6.687, 22.912], [7.323, 10.198, 19.196], [8.492, 8.441, 24.686], [7.122, 4.941, 23.211], [0.434, 4.937, 24.73], [2.836, 1.515, 17.2], [3.284, 3.188, 22.712], [7.737, 4.993, 21.015], [3.238, 8.442, 24.663], [9.823, 1.497, 20.899], [8.736, 10.306, 20.598], [9.071, 1.158, 16.5], [9.786, 6.686, 24.311], [4.722, 10.164, 18.776], [8.491, 4.939, 24.685], [8.541, 10.198, 22.73], [0.849, 4.953, 18.767], [0.438, 1.437, 24.732], [9.834, 8.639, 20.533], [7.126, 1.441, 23.215], [4.814, 6.824, 18.7], [6.011, 3.19, 22.922], [7.121, 8.441, 23.212], [10.853, 7.148, 17.665], [4.472, 3.432, 15.926], [9.973, 10.381, 17.146], [6.291, 0.994, 17.042], [6.916, 4.233, 16.875], [7.828, 7.149, 18.746], [6.079, 10.128, 16.053], [7.084, 9.92, 14.582], [2.227, 9.664, 18.924], [3.414, 3.146, 17.483], [8.628, 6.751, 15.886], [3.051, 7.926, 16.84], [2.238, 3.313, 19.138], [6.866, 2.072, 14.483], [4.621, 1.384, 20.676], [0.649, 1.998, 19.62], [3.628, 6.508, 17.446], [5.704, 4.597, 15.807], [4.416, 10.118, 15.654], [9.111, 6.874, 17.376], [6.256, 8.793, 17.062], [8.943, 3.598, 15.08], [6.431, 4.666, 14.243], [2.367, 6.581, 19.098], [2.615, 4.983, 17.265], [10.26, 10.76, 18.871], [1.02, 10.076, 16.415], [7.655, 3.347, 13.98]]}, "run_times": ["melt and quench of 2 cells with the learned potential PET-MAD, 64 runs (171 atoms): 2,806 to 5,474 s each on 4 vCPUs (AMD EPYC, Intel Xeon).", "r²SCAN relaxation, 127 runs (171 atoms): 115 to 875 s each on 16 vCPUs (AMD EPYC, Intel Xeon).", "HSE06 single point, 4 runs (171 atoms): 516 to 1,240 s each on 16 vCPUs (AMD EPYC, Intel Xeon)."]}